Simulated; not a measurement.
{"film": "amorphous In–Ga–Zn oxide (In:Ga:Zn = 2:1:3)", "defect": "one H in an oxygen vacancy", "method": "Plane-wave PAW DFT in VASP 6.6.1, with the potentials In_d, Ga_d_GW, Zn, O and H, at 450 eV, in a periodic amorphous cell of about 72 metal atoms, made self-consistent at the one k-point (¼, ¼, ¼). Each run begins with a rough one in PBEsol, which in a charged cell gives a BRMIX warning, as it starts from neutral atoms. Every run is a single point at a structure that r²SCAN relaxed in our DFT code, in a cell that a learned potential had quenched. A defect's structure is a minimum from a search about one site. It needn't be the lowest there, nor its charge the stable one. The cell has one defect for about 100 O, and a uniform background cancels any charge. Its O are matched to the perfect film's by the least movement, which also names any vacant site, and a distance from the defect is from the nearest of that site and its H. r²SCAN and LAK are meta-GGAs, and HSE06 is a screened hybrid. A shift is a core electron's binding energy, as XPS sees it, less its element's mean in the perfect cell. An initial-state shift has no hole, and is that of the depth of r²SCAN's 1s level, for the metals too. A shift with the hole comes from the cost in total energy of taking an electron from one atom's O 1s, In 3d, Ga 2p or Zn 2p shell and out of the cell, while the valence electrons relax, without spin, and the atoms and the other core electrons are held. That cost less the 1s level's depth is set against its mean over eight O, or two atoms of that metal, drawn at random from the perfect cell, and the difference is added to the initial-state shift. A defect's cell is aligned with the perfect one on the levels of the half of the atoms that lie furthest from the defect. The atoms described are any hydroxyl's O, the nearest metal to any H on metal and, where electrons are trapped, the nearby metal or pair of metals whose spheres gain most s electrons in r²SCAN. Beside an H, those must also match the metals that hold the electrons in our DFT code. If that leaves no O or no metal, the most changed one is added, which is that within 4 Å whose 1s level the defect moves most, up or down. In, Ga and Zn count as bonded to O within 2.65, 2.35 and 2.5 Å, and to H within 2.45, 2.2 and 2.25, and H to O within 1.3.", "film's_making": "The film is modelled by 7 cubic, periodic and stoichiometric cells of 162 atoms, with no surface and no hydrogen of their own. A learned potential cooled each from a melt, at 10 K/ps from 1,900 to 700 K, at no pressure. 3 more of this film's cells were dropped for beginning to crystallise. r²SCAN relaxed the cells to zero pressure, though a cube keeps a shear stress of about 1 GPa, and aged them: it put a vacancy (neutral, and +2) or a proton at each O, or a hydride beside each metal atom, relaxed, undid that and relaxed again, and kept any form that was over 0.04 eV lower with no O–O or metal–metal bond. A wider search can still find lower ones. A sputtered or ALD film isn't made so, and its structure may differ.", "known_errors": "An initial-state shift can have the wrong sign beside a defect: in our first 450 or so defects, r²SCAN's hole added 0.4 to 1.0 eV at a hydroxyl, and took 0.3 to 1.0 eV from a metal with trapped electrons, 0.2 ± 0.1 from a hydride's metal and 0.1 ± 0.2 from an O beside a vacancy. Beside a charged defect that was alone, with no free carriers, the shifts would be roughly 0.2 eV higher for each positive charge and lower for each negative one, which can be 100% of them, and that isn't added. The few drawn atoms leave the zero of the shifts with a hole unsure by about 0.04 eV, or 8% of a shift of 0.5 eV. In five defects' cells, a cutoff of 600 eV or four k-points moved r²SCAN's shifts by at most 0.01 eV, or 2% of their mean size. Between gases, such shifts were within about 5% of those of PySCF with all electrons, though each metal had only two or three gases. No larger cell was tried, and no second code has repeated a film.", "lab_check": "Against hydroxyls' measured O 1s shifts in eight crystalline hydroxides and oxyhydroxides, r²SCAN's were 14% (0.16 eV) off on average, mostly too small, which passes our bar of 25%. LAK's and HSE06's were 12% off. In amorphous InGaZnO₄, ZnGa₂O₄ and ZnAl₂O₄, seven separations of O 1s from a metal's line, less the same in that metal's own oxide, were 92% (0.23 eV) off in r²SCAN, which misses that bar, though the sources themselves scatter by 0.1 to 0.3 eV. The shifts of metal–metal bonds in GaSe and InSe had the right sign and were 33% too small, but are too few for a test. No shift at a vacancy or a hydride was checked.", "series": "XPS shifts: single H atoms in oxygen vacancies in amorphous In–Ga–Zn oxide (In:Ga:Zn = 2:1:3)", "cell": {"name": "cell 2, site 155", "atoms_with_no_defect": "In24 Ga12 Zn36 O90", "side_Å": 12.63, "film's_density_g/cm³": 6.06}, "charge": "−1", "hydrogen_is": "H on metal", "metals_about_the_vacant_site_in_the_perfect_film": "InGaZn2", "atoms_within_4_Å_of_the_defect_or_described_below,_by_their_numbers_in_this_cell,_xyz_in_Å": "the vacant site: 0.40 0.21 0.78; H 161: 0.00 0.00 0.00; Ga 30: 0.94 0.87 -0.93; Zn 64: -1.78 -0.32 -0.14; In 14: 1.63 -1.04 1.41; Zn 60: 1.96 1.21 2.33; O 146: -1.94 1.46 -0.87; O 128: -1.43 -2.08 -0.84; O 136: 0.49 0.36 -2.62; O 113: -0.51 -2.01 2.28; O 83: 2.79 0.64 -0.75; O 82: 1.01 2.70 -0.67; O 103: 1.42 -2.70 0.28; O 84: -2.95 -0.66 1.36; Zn 70: -0.93 3.18 -0.34; Zn 38: -1.36 1.31 -2.86; In 13: -0.53 -3.33 0.58; O 78: -1.95 1.95 2.71; O 151: 1.94 -0.38 3.88; In 3: -0.77 -2.01 -2.81; Zn 37: 0.28 -1.64 3.99; O 100: -2.15 -0.41 -3.13; O 133: 1.91 2.94 3.03; O 99: 3.79 -1.48 1.78; In 1: 3.30 2.67 -0.19", "about_this_form": ["A wider search in r²SCAN has since found a lower form at this site and charge.", "In r²SCAN this form's highest filled level lies over the conduction edge or within 0.3 eV of it, so in a larger cell the band may take its electrons.", "Its H is bonded as at charge +1, and metals nearby trap the two further electrons. Except in Ga-rich films with no In, such forms nearly always lie over their site's form at +1 in HSE06, even with the Fermi level at the conduction edge."], "atoms": [{"line": "O 1s of atom 78", "is": "the most changed O within 4 Å", "neighbours_(and_how_many_O_each_metal_has)": "Ga at 1.84 Å (4 O), Zn at 1.95 Å (4 O), In at 2.19 Å (6 O)", "from_the_defect_Å": 3.5, "in_the_perfect_film": "Ga at 1.90 Å (4 O), Zn at 2.04 Å (5 O), Zn at 2.06 Å (4 O), In at 2.38 Å (6 O)", "moved_from_there_Å": 0.3, "initial-state_shift_in_r²SCAN_eV": -0.22, "of_which_the_change_from_the_perfect_film_eV": -0.88, "shift_with_the_hole_eV": {"r²SCAN": -0.11, "LAK": -0.07, "HSE06": -0.1}}, {"line": "Ga 2p of atom 30", "is": "the nearest metal to an H on metal", "neighbours": "O at 1.82, 1.85 and 1.87 Å; H at 1.59 Å; nearest metal Zn at 3.03 Å", "from_the_defect_Å": 1.59, "in_the_perfect_film": "O at 1.84, 1.85, 1.85 and 1.86 Å; nearest metal Zn at 2.99 Å", "moved_from_there_Å": 0.23, "initial-state_shift_in_r²SCAN_eV": 0.38, "of_which_the_change_from_the_perfect_film_eV": 0.3, "shift_with_the_hole_eV": {"r²SCAN": 0.14, "LAK": 0.13, "HSE06": 0.12}}, {"line": "In 3d of atom 14", "is": "a metal with a share of the trapped electrons", "neighbours": "O at 2.02, 2.23, 2.50 and 2.57 Å; H at 2.39 Å; nearest metal Zn at 2.46 Å", "from_the_defect_Å": 1.86, "in_the_perfect_film": "O at 2.03, 2.17, 2.17, 2.22, 2.24 and 2.39 Å; nearest metal Zn at 2.89 Å", "moved_from_there_Å": 0.57, "s_electrons_gained_in_r²SCAN": 0.23, "initial-state_shift_in_r²SCAN_eV": 0.49, "of_which_the_change_from_the_perfect_film_eV": 0.23, "shift_with_the_hole_eV": {"r²SCAN": -0.11, "LAK": -0.11, "HSE06": -0.18}}, {"line": "Zn 2p of atom 60", "is": "a metal with a share of the trapped electrons", "neighbours": "O at 1.87, 2.19 and 2.22 Å; nearest metal In at 2.46 Å", "from_the_defect_Å": 2.41, "in_the_perfect_film": "O at 1.93, 1.99, 2.06 and 2.10 Å; nearest metal Zn at 2.97 Å", "moved_from_there_Å": 1.67, "s_electrons_gained_in_r²SCAN": 0.15, "initial-state_shift_in_r²SCAN_eV": 1.3, "of_which_the_change_from_the_perfect_film_eV": 0.78, "shift_with_the_hole_eV": {"r²SCAN": 0.56, "LAK": 0.51, "HSE06": 0.52}}], "other_atoms_within_4_Å": {"columns": "the atom (and its neighbours), its distance from the defect in Å, its initial-state shift in r²SCAN, and the change in that from the perfect film, in eV", "rows": ["Zn 64 (3 O and 1 H, was 4 O) 1.81 0.63 0.66", "O 146 (InZn3) 2.58 -0.07 -0.05", "O 128 (In2Zn2) 2.65 -0.16 0.16", "O 136 (GaZn2) 2.69 0.21 -0.15", "O 113 (In2Zn2) 2.83 -0.22 -0.07", "O 83 (In2Ga) 2.87 0.47 0.24", "O 82 (In2GaZn) 2.94 0.41 0.25", "O 103 (In2Ga) 3.06 -0.25 0.21", "O 84 (InGaZn2) 3.32 0.22 0.01", "Zn 70 (5 O) 3.33 0.27 0.05", "Zn 38 (5 O) 3.42 0.01 -0.08", "In 13 (5 O) 3.42 -0.05 -0.07", "O 151 (In2GaZn2, was InGaZn2) 3.50 0.07 -0.41", "In 3 (5 O) 3.54 -0.69 -0.01", "Zn 37 (4 O) 3.70 -0.21 -0.25", "O 100 (InZn2, was InGaZn2) 3.82 -0.96 -0.43", "O 133 (InZn3, was Zn3) 3.84 0.11 0.26", "O 99 (In2GaZn) 3.91 0.35 -0.42", "In 1 (6 O) 3.93 0.64 0.21"]}, "initial-state_shifts_in_r²SCAN_of_the_cell's_89_O": {"mean_change_from_the_perfect_film_of_the_13_within_4_Å_eV": -0.1, "greatest_eV": {"here": 0.73, "at_the_same_sites_in_the_perfect_film": 0.79}, "number_over_+0.8_eV": {"here": 0, "at_the_same_sites_in_the_perfect_film": 0}}, "rough_addition_to_the_shifts_beside_the_defect_if_it_were_alone,_with_no_background_or_free_carriers,_as_a_point_charge_in_the_film's_calculated_static_permittivity_eV": -0.19, "mean_seconds_for_one_hole_on_16_vCPUs,_with_the_last_two_starting_from_r²SCAN's_orbitals": {"the start in PBEsol": 205, "r²SCAN": 350, "LAK": 416, "HSE06": 2239}, "run_times": ["r²SCAN ground state, with core levels and field gradients, in VASP, 2 runs (162 atoms): 538 to 1,687 s each on 16 vCPUs (Intel Xeon).", "single points with a core hole in r²SCAN, then LAK, then HSE06, in VASP, 4 runs (162 atoms): 2,192 to 4,247 s each on 16 vCPUs (AMD EPYC, Intel Xeon).", "LAK ground state, with core levels and field gradients, in VASP (162 atoms): 873 s on 16 vCPUs (Intel Xeon).", "HSE06 ground state, with core levels and field gradients, in VASP (162 atoms): 1,751 s on 16 vCPUs (Intel Xeon)."]}